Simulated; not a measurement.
{"formula": "CaBi2O(BO3)2", "space_group": "Pnma", "property": "Bader charges", "method": {"name": "r²SCAN+rVV10, with Bader's analysis of the density", "program": "our DFT code", "known_error": "In our tests on over 100 crystals, our DFT code's and VASP's mean charges of an element differed by 0.01 e in the median, and by about 0.3 e at most, in perchlorates, where our DFT code's match a calculation with all the electrons."}, "notes": ["Sites are numbered by element in the order of the structure's list, and are given only where an element's atoms differ by 0.05 e or more.", "A Bader charge is not an oxidation state: in a salt it's usually smaller, and in an alloy it also counts how the atoms share the space.", "Our own script averages the atoms' charges, and gives any maximum of the density on a bond between two like atoms of a non-metal or metalloid to those atoms.", "The values leave out spin–orbit coupling.", "The remaining notes are on the crystal's structure and ground state.", "Without spin–orbit coupling, a wide gap in r²SCAN+rVV10 of an oxide of Bi is typically within about 10% of the measured edge of absorption.", "With spin–orbit coupling a gap in r²SCAN+rVV10 is usually too narrow, so it needn't be nearer the real one than the gap without."], "caution": "The crystal's structure or ground state is in some doubt; see the notes after the results.", "values": {"mean_charges_e": {"Ca": 1.65, "Bi": 1.96, "B": 2.4, "O": -1.48}, "charges_of_unlike_sites_e": {"O1": -1.27, "O2": -1.55, "O3": -1.49, "O4": -1.5}, "mean_basin_volumes_Å3": {"Ca": 11.4, "Bi": 18.4, "B": 1.6, "O": 14.1}}, "structure": {"cell": {"a": 8.856, "b": 12.453, "c": 5.443}, "sites": [["Ca", "4c", 0.168, 0.25, 0.0462], ["Bi", "8d", 0.1711, 0.589, 0.0611], ["B", "8d", 0.017, 0.1191, 0.5106], ["O", "4c", 0.366, 0.25, 0.4682], ["O", "8d", 0.0933, 0.1094, 0.2952], ["O", "8d", 0.1028, 0.1212, 0.7259], ["O", "8d", 0.1366, 0.6219, 0.4636]], "relaxed_in": "r²SCAN+rVV10", "starting_structure": "a calculated one from the Materials Project"}, "ground_state": {"method": "r²SCAN+rVV10", "program": "our DFT code", "energy_above_hull_meV_per_atom": 0, "magnetic_order": "none"}, "notes_on_the_results": {"notes": ["The remaining notes are on the crystal's structure and ground state.", "The ground state's band edges weren't searched for again with spin–orbit coupling, so its gap with that may be too wide."]}, "run_times": {"this_property": ["Our DFT code, r²SCAN+rVV10 single point with Bader charges (48 atoms, 60 k-points): 35 s on 16 vCPUs (AMD EPYC)."]}}